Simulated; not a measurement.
{"material": "amorphous Sr₀.₆Zn₀.₄O₁ on monolayer MoSe₂", "family": "amorphous insulators on monolayer channels", "design": {"channel": "MoSe2", "host": "Sr", "guest": "Zn", "share": 0.4, "nitrogen": 0}, "what": "one periodic stack of amorphous Sr₀.₆Zn₀.₄O₁ and monolayer MoSe₂, with two interfaces", "formula": "Mo12Sr40Zn27H8O71Se24", "method": "A stack is periodic, with one perfect trigonal prismatic sheet of 12 formula units between the two faces of a film of the insulator. The film was melted and quenched alone by the learned potential PET-MAD, with every mass set to 25 u, and four hydrogens on each face, which extra anions balance (two H₂O in an oxide). Restraints kept it within 21 Å, the anions apart, and each hydrogen on an anion near its face. That potential, with D3's dispersion, laid the sheet on the film and set the stack's height. Then r²SCAN+rVV10 relaxed its atoms for up to about eight steps at Γ, and r²SCAN at one other k-point lined up the sheet and the film's middle by the potentials at their atoms. The insulator's edges are medians over 6 cells of the glass alone, which PET-MAD quenched and r²SCAN relaxed. They are from PBE0 with 1/ε∞ of exact exchange, in one snapshot of PET-MAD's zero-point and 300 K vibrations. The sheet is cut from the 2H crystal, as r²SCAN+rVV10 relaxes that. Its edges are the free sheet's in HSE06, each moved as spin–orbit coupling moves r²SCAN's. The code is our DFT code, but for the crystal, the spin–orbit shifts and the glass's ε∞, which are VASP's.", "check_against_measurements": {"summary": "This method failed its check, against 20 barriers for holes by photoemission on MoS₂ and WS₂ of one or more layers. A change of insulator was 1.31 eV off (root mean square), where 0.5 was allowed and predicting no change gives 1.28. The values were 1.0 eV off, and the worst, one each of TiO₂ and ZnO, 2.5 eV. Three changes of channel on silica were 0.95 eV off, against 0.57. Six conduction edges by internal photoemission were from 0.4 eV too low to 1.4 eV too high. These figures are from before hydrogen was tethered to the anions in the melt. The channel's gap, which the barrier for electrons subtracts, is unchecked, as are the density, the permittivity and the bonds.", "properties": {}}, "caveats": ["The barriers rest on the dipoles of the film's faces, which the potential and the assumed amount of hydrogen set, and the standard errors leave that out. The potential feels no long-range field, and nothing keeps a film unpolarised. So a stack's barriers are for the film's middle, between faces whose own can differ by 2 eV. An insulator that is grown on a sheet may meet it quite differently, and its screening of the sheet's gap isn't included.", "A stack has a gap if r²SCAN gives it over 0.3 eV at its one k-point. The others are averaged in, and the mean is unsound if they are the majority.", "By our own rule, a cell is partly crystallised if its cations' strongest Bragg peak is over half a perfect crystal's. Glassy ones have 0.15 to 0.4 of it, and some lie between.", "The hybrid's gaps of these glasses can miss those of real films by about 2 eV either way. Silica's is 9.9 eV against a measured 8.9 (Afanas'ev and Stesmans, 2000).", "The quick quench leaves defects in some films, such as molecules of water, or silicon with under four anions."], "this_stack": {"electron_barrier_ev": null, "hole_barrier_ev": null, "r2scan_gap_at_one_k_point_ev": 0.166}, "mean_of_all_stacks": {"electron_barrier_ev": null, "hole_barrier_ev": null, "percent_with_a_gap": 25.0}, "partly_crystallised": false, "strongest_bragg_peak_of_the_cations": 0.19, "closest_pair_across_without_hydrogen": {"atoms": "Se–O", "angstrom": 2.83}, "hydrogens_on_no_anion": 0, "oxygens_with_two_or_more_hydrogens": 0, "quench_ps": 15.6, "structure_from_learned_potential": {"lattice_angstrom": [[11.46, 0.0, 0.0], [-5.73, 9.924, 0.0], [0.0, 0.0, 27.25]], "sites_fractional": [["Mo", 0.1678, 0.6491, 0.0577], ["Se", 0.8344, 0.3176, 0.9958], ["Se", 0.832, 0.3164, 0.1177], ["Mo", 0.333, 0.985, 0.0581], ["Se", 0.0017, 0.65, 0.9963], ["Se", 0.0004, 0.6477, 0.1162], ["Mo", 0.1646, 0.1484, 0.0588], ["Se", 0.8335, 0.8158, 0.9962], ["Se", 0.8339, 0.8181, 0.1171], ["Mo", 0.3326, 0.4844, 0.059], ["Se", 0.002, 0.1515, 0.9968], ["Se", 0.998, 0.1494, 0.1187], ["Mo", 0.5003, 0.8166, 0.0576], ["Se", 0.168, 0.4832, 0.9968], ["Se", 0.1654, 0.4831, 0.1193], ["Mo", 0.5024, 0.3187, 0.0583], ["Se", 0.1673, 0.9846, 0.9966], ["Se", 0.1656, 0.9825, 0.1187], ["Mo", 0.6667, 0.6496, 0.0576], ["Se", 0.333, 0.3163, 0.9999], ["Se", 0.3336, 0.3168, 0.1192], ["Mo", 0.8348, 0.9849, 0.0567], ["Se", 0.4984, 0.6479, 0.9971], ["Se", 0.5014, 0.6517, 0.1184], ["Mo", 0.6667, 0.1513, 0.0565], ["Se", 0.334, 0.8184, 0.9984], ["Se", 0.334, 0.8179, 0.1184], ["Mo", 0.8329, 0.4831, 0.0568], ["Se", 0.4984, 0.1517, 0.9968], ["Se", 0.5016, 0.1515, 0.118], ["Mo", 0.0013, 0.817, 0.057], ["Se", 0.6663, 0.4836, 0.9966], ["Se", 0.6691, 0.4856, 0.1186], ["Mo", 0.0005, 0.317, 0.0576], ["Se", 0.6663, 0.9834, 0.9963], ["Se", 0.6681, 0.9852, 0.1167], ["Sr", 0.8284, 0.1833, 0.3635], ["O", 0.221, 0.4856, 0.4605], ["Zn", 0.9862, 0.6328, 0.8051], ["Zn", 0.6314, 0.9082, 0.3087], ["O", 0.7845, 0.5025, 0.473], ["O", 0.9437, 0.7419, 0.5598], ["O", 0.2288, 0.3441, 0.7972], ["Zn", 0.1369, 0.4322, 0.8245], ["Sr", 0.5601, 0.9232, 0.8698], ["Sr", 0.4723, 0.034, 0.3774], ["O", 0.819, 0.5487, 0.8486], ["Sr", 0.8822, 0.6571, 0.6441], ["Sr", 0.6657, 0.8013, 0.5581], ["O", 0.3447, 0.4348, 0.593], ["Sr", 0.3654, 0.4221, 0.4983], ["Sr", 0.8343, 0.8566, 0.2426], ["Zn", 0.8515, 0.1856, 0.5757], ["Zn", 0.6243, 0.4645, 0.8585], ["Sr", 0.6222, 0.7502, 0.6921], ["O", 0.6037, 0.6141, 0.5001], ["O", 0.8465, 0.0145, 0.6099], ["Zn", 0.1385, 0.3253, 0.6069], ["O", 0.6878, 0.9996, 0.7132], ["Sr", 0.9312, 0.5211, 0.3816], ["Zn", 0.4732, 0.2995, 0.3833], ["Sr", 0.6735, 0.2599, 0.4657], ["Zn", 0.668, 0.2831, 0.3088], ["O", 0.2686, 0.8472, 0.3499], ["O", 0.186, 0.1547, 0.4755], ["O", 0.2323, 0.9907, 0.5614], ["Zn", 0.6458, 0.5328, 0.4445], ["O", 0.448, 0.0848, 0.6437], ["O", 0.1405, 0.1582, 0.6318], ["Zn", 0.7483, 0.4814, 0.7722], ["O", 0.7093, 0.2947, 0.7642], ["Zn", 0.8002, 0.9946, 0.7655], ["Zn", 0.93, 0.1337, 0.866], ["Zn", 0.6234, 0.2278, 0.6303], ["Sr", 0.3084, 0.7306, 0.4651], ["Sr", 0.8753, 0.2642, 0.716], ["Sr", 0.0288, 0.4965, 0.4998], ["Zn", 0.4533, 0.2044, 0.887], ["O", 0.9776, 0.1248, 0.7325], ["Zn", 0.3143, 0.0947, 0.4939], ["Sr", 0.2202, 0.3177, 0.7073], ["O", 0.7499, 0.6881, 0.4013], ["O", 0.6243, 0.0835, 0.3064], ["O", 0.6706, 0.6542, 0.6208], ["O", 0.8946, 0.6056, 0.7332], ["O", 0.6212, 0.8753, 0.2383], ["O", 0.6917, 0.1352, 0.5372], ["Sr", 0.2705, 0.3369, 0.8884], ["Sr", 0.0919, 0.4369, 0.2709], ["O", 0.3713, 0.6872, 0.719], ["Zn", 0.011, 0.0712, 0.3259], ["O", 0.0704, 0.0375, 0.2689], ["O", 0.9562, 0.8712, 0.681], ["O", 0.3134, 0.7923, 0.8844], ["Sr", 0.2672, 0.929, 0.8325], ["O", 0.8716, 0.6947, 0.3064], ["O", 0.1481, 0.7456, 0.6467], ["Sr", 0.3048, 0.6364, 0.6183], ["O", 0.7774, 0.0796, 0.8262], ["O", 0.8086, 0.9358, 0.3318], ["Sr", 0.4515, 0.9215, 0.7078], ["O", 0.0282, 0.2898, 0.5498], ["O", 0.5287, 0.8526, 0.6232], ["O", 0.3149, 0.1585, 0.358], ["O", 0.0319, 0.3138, 0.8818], ["O", 0.6323, 0.2889, 0.3798], ["Sr", 0.4468, 0.5763, 0.7854], ["O", 0.8366, 0.9595, 0.4932], ["Sr", 0.3221, 0.2299, 0.2723], ["O", 0.6639, 0.0371, 0.4206], ["O", 0.0571, 0.1937, 0.3766], ["Zn", 0.1715, 0.1085, 0.4056], ["Sr", 0.919, 0.7597, 0.4702], ["Sr", 0.253, 0.4254, 0.3771], ["O", 0.2682, 0.12, 0.8694], ["Zn", 0.6934, 0.0144, 0.6417], ["O", 0.99, 0.0074, 0.8762], ["Sr", 0.1324, 0.8617, 0.2854], ["Sr", 0.0012, 0.2045, 0.465], ["Sr", 0.8272, 0.7757, 0.853], ["O", 0.5991, 0.3789, 0.6306], ["O", 0.7694, 0.8117, 0.7711], ["O", 0.5797, 0.3698, 0.2787], ["O", 0.2837, 0.1183, 0.734], ["Sr", 0.4456, 0.9566, 0.5598], ["O", 0.9776, 0.7594, 0.2139], ["Sr", 0.1264, 0.0949, 0.7915], ["O", 0.2285, 0.7047, 0.5469], ["O", 0.2281, 0.6726, 0.2438], ["Sr", 0.3676, 0.221, 0.5937], ["O", 0.4661, 0.962, 0.795], ["Zn", 0.605, 0.1375, 0.8], ["Sr", 0.133, 0.602, 0.7148], ["O", 0.9028, 0.3342, 0.434], ["O", 0.05, 0.9165, 0.3923], ["Sr", 0.4364, 0.6474, 0.2404], ["O", 0.862, 0.3779, 0.2955], ["Zn", 0.8833, 0.8149, 0.3574], ["O", 0.5258, 0.841, 0.5011], ["O", 0.3083, 0.559, 0.8594], ["Zn", 0.506, 0.4954, 0.636], ["O", 0.6344, 0.6149, 0.2349], ["O", 0.1072, 0.4178, 0.6637], ["O", 0.3367, 0.9719, 0.4532], ["Zn", 0.6924, 0.0123, 0.4889], ["Zn", 0.9167, 0.7914, 0.7444], ["Sr", 0.5028, 0.2969, 0.7227], ["O", 0.143, 0.5406, 0.346], ["O", 0.5953, 0.1729, 0.8717], ["Sr", 0.5565, 0.0382, 0.2247], ["O", 0.4851, 0.739, 0.3391], ["Zn", 0.9615, 0.0416, 0.6678], ["Sr", 0.1983, 0.976, 0.6636], ["O", 0.3375, 0.0271, 0.2333], ["O", 0.5805, 0.4624, 0.7917], ["O", 0.0244, 0.4915, 0.7956], ["O", 0.7773, 0.2176, 0.6369], ["Sr", 0.0219, 0.012, 0.5559], ["O", 0.0755, 0.6872, 0.4432], ["Zn", 0.13, 0.7856, 0.572], ["Sr", 0.6087, 0.5719, 0.3284], ["Sr", 0.8391, 0.3435, 0.8612], ["O", 0.0391, 0.8192, 0.8019], ["Sr", 0.6329, 0.803, 0.4251], ["O", 0.5984, 0.726, 0.8656], ["O", 0.4767, 0.4554, 0.4061], ["O", 0.3049, 0.4324, 0.2833], ["Zn", 0.3012, 0.7057, 0.3376], ["Zn", 0.1785, 0.8565, 0.4095], ["O", 0.4603, 0.481, 0.7032], ["Sr", 0.8142, 0.5319, 0.2443], ["Sr", 0.6848, 0.5026, 0.5509], ["O", 0.4765, 0.2683, 0.5156], ["O", 0.4978, 0.3856, 0.9059], ["H", 0.0183, 0.7882, 0.1823], ["H", 0.5878, 0.5168, 0.2349], ["H", 0.2948, 0.0174, 0.202], ["H", 0.2192, 0.7156, 0.2148], ["H", 0.3073, 0.6403, 0.8698], ["H", 0.0838, 0.0416, 0.8866], ["H", 0.2708, 0.7561, 0.9154], ["H", 0.5256, 0.6617, 0.8857]]}, "structure_after_r2scan": {"lattice_angstrom": [[11.46, 0.0, 0.0], [-5.73, 9.924, 0.0], [0.0, 0.0, 27.25]], "sites_fractional": [["Mo", 0.1668, 0.6003, 0.056], ["Se", 0.8344, 0.2689, 0.9937], ["Se", 0.8316, 0.2666, 0.116], ["Mo", 0.333, 0.9339, 0.0547], ["Se", 0.0005, 0.6005, 0.9941], ["Se", 0.9993, 0.6, 0.1162], ["Mo", 0.1651, 0.1002, 0.0559], ["Se", 0.8332, 0.7669, 0.9936], ["Se", 0.8323, 0.7681, 0.1152], ["Mo", 0.3325, 0.4342, 0.056], ["Se", 0.0016, 0.1033, 0.9941], ["Se", 0.9982, 0.0997, 0.1167], ["Mo", 0.5003, 0.7673, 0.0549], ["Se", 0.166, 0.4343, 0.9948], ["Se", 0.1657, 0.4337, 0.1172], ["Mo", 0.501, 0.2695, 0.0549], ["Se", 0.1661, 0.9346, 0.9939], ["Se", 0.1673, 0.9341, 0.1156], ["Mo", 0.6656, 0.5997, 0.0547], ["Se", 0.3319, 0.2663, 0.9955], ["Se", 0.3334, 0.2674, 0.1168], ["Mo", 0.8336, 0.9354, 0.0542], ["Se", 0.4982, 0.5987, 0.9938], ["Se", 0.5003, 0.6016, 0.1162], ["Mo", 0.6666, 0.1013, 0.0539], ["Se", 0.3327, 0.7656, 0.995], ["Se", 0.335, 0.7689, 0.1164], ["Mo", 0.8325, 0.4344, 0.0553], ["Se", 0.4984, 0.1013, 0.9933], ["Se", 0.5005, 0.1018, 0.1146], ["Mo", 0.9998, 0.7671, 0.055], ["Se", 0.6661, 0.4339, 0.9932], ["Se", 0.6667, 0.4352, 0.1165], ["Mo", 0.9999, 0.2674, 0.0556], ["Se", 0.6662, 0.9341, 0.9931], ["Se", 0.6671, 0.9352, 0.1152], ["Sr", 0.8272, 0.1859, 0.3639], ["O", 0.2235, 0.5003, 0.4602], ["Zn", 0.9848, 0.653, 0.8063], ["Zn", 0.6335, 0.9134, 0.3083], ["O", 0.7861, 0.5148, 0.475], ["O", 0.9419, 0.7621, 0.5609], ["O", 0.2305, 0.3664, 0.7989], ["Zn", 0.1395, 0.4571, 0.8264], ["Sr", 0.5553, 0.9351, 0.8708], ["Sr", 0.473, 0.0438, 0.3782], ["O", 0.8175, 0.5685, 0.8512], ["Sr", 0.8797, 0.6781, 0.6458], ["Sr", 0.6678, 0.8158, 0.5593], ["O", 0.3454, 0.4511, 0.5941], ["Sr", 0.3659, 0.4345, 0.4988], ["Sr", 0.8361, 0.8588, 0.2426], ["Zn", 0.8534, 0.2004, 0.5756], ["Zn", 0.6252, 0.4839, 0.8638], ["Sr", 0.619, 0.7682, 0.6926], ["O", 0.6033, 0.6281, 0.4995], ["O", 0.849, 0.0312, 0.6105], ["Zn", 0.14, 0.3398, 0.6067], ["O", 0.6888, 0.0188, 0.7138], ["Sr", 0.9372, 0.5296, 0.3801], ["Zn", 0.4664, 0.3032, 0.3858], ["Sr", 0.6745, 0.2729, 0.4662], ["Zn", 0.6688, 0.2905, 0.3098], ["O", 0.2736, 0.8518, 0.3502], ["O", 0.1848, 0.1636, 0.4746], ["O", 0.235, 0.0065, 0.5631], ["Zn", 0.6457, 0.5409, 0.4451], ["O", 0.4489, 0.1071, 0.6475], ["O", 0.1468, 0.1783, 0.6361], ["Zn", 0.7416, 0.4991, 0.7744], ["O", 0.7108, 0.3131, 0.7662], ["Zn", 0.7997, 0.0111, 0.7658], ["Zn", 0.9297, 0.1572, 0.8656], ["Zn", 0.6259, 0.2462, 0.6311], ["Sr", 0.3083, 0.7453, 0.4679], ["Sr", 0.8731, 0.2814, 0.7162], ["Sr", 0.0289, 0.5057, 0.4999], ["Zn", 0.4535, 0.2195, 0.8858], ["O", 0.9796, 0.1456, 0.7339], ["Zn", 0.3153, 0.1072, 0.4943], ["Sr", 0.2191, 0.3498, 0.7082], ["O", 0.7478, 0.696, 0.4015], ["O", 0.6247, 0.088, 0.3081], ["O", 0.6676, 0.6703, 0.6229], ["O", 0.8895, 0.6225, 0.7355], ["O", 0.6238, 0.8836, 0.237], ["O", 0.6926, 0.1502, 0.5376], ["Sr", 0.273, 0.3561, 0.8889], ["Sr", 0.0925, 0.4287, 0.2713], ["O", 0.3674, 0.6964, 0.7185], ["Zn", 0.0158, 0.0836, 0.3238], ["O", 0.0723, 0.0485, 0.266], ["O", 0.9557, 0.8913, 0.6831], ["O", 0.3119, 0.8249, 0.8839], ["Sr", 0.2755, 0.9604, 0.823], ["O", 0.8712, 0.7026, 0.3064], ["O", 0.1468, 0.7647, 0.6485], ["Sr", 0.3046, 0.6511, 0.6189], ["O", 0.7756, 0.1009, 0.826], ["O", 0.8138, 0.9469, 0.3293], ["Sr", 0.4502, 0.9372, 0.7081], ["O", 0.0305, 0.3007, 0.5491], ["O", 0.5289, 0.8698, 0.625], ["O", 0.3143, 0.1611, 0.3569], ["O", 0.0338, 0.3357, 0.8836], ["O", 0.6297, 0.2993, 0.3799], ["Sr", 0.4511, 0.5934, 0.7868], ["O", 0.8366, 0.9699, 0.4932], ["Sr", 0.3282, 0.2366, 0.2714], ["O", 0.6614, 0.0431, 0.4212], ["O", 0.0584, 0.2023, 0.3759], ["Zn", 0.1702, 0.1147, 0.4051], ["Sr", 0.9206, 0.7691, 0.47], ["Sr", 0.2546, 0.4338, 0.3776], ["O", 0.2693, 0.1421, 0.8697], ["Zn", 0.6955, 0.0321, 0.6422], ["O", 0.9889, 0.0296, 0.8742], ["Sr", 0.1305, 0.8759, 0.2914], ["Sr", 0.9999, 0.2113, 0.4647], ["Sr", 0.8277, 0.7952, 0.8538], ["O", 0.6008, 0.3965, 0.6309], ["O", 0.7616, 0.8254, 0.7722], ["O", 0.5838, 0.373, 0.2744], ["O", 0.2892, 0.098, 0.7452], ["Sr", 0.4475, 0.9724, 0.5613], ["O", 0.9937, 0.7604, 0.2147], ["Sr", 0.1259, 0.1152, 0.7919], ["O", 0.2227, 0.7153, 0.5483], ["O", 0.2201, 0.6373, 0.2266], ["Sr", 0.3694, 0.2366, 0.5942], ["O", 0.4776, 0.9728, 0.7953], ["Zn", 0.6171, 0.1495, 0.8004], ["Sr", 0.1292, 0.6198, 0.7151], ["O", 0.9033, 0.343, 0.4337], ["O", 0.0535, 0.9243, 0.3875], ["Sr", 0.4382, 0.6519, 0.2408], ["O", 0.8635, 0.3814, 0.2969], ["Zn", 0.8776, 0.8232, 0.3574], ["O", 0.5257, 0.8547, 0.504], ["O", 0.3103, 0.583, 0.8628], ["Zn", 0.506, 0.5077, 0.6389], ["O", 0.6393, 0.62, 0.2331], ["O", 0.1053, 0.4372, 0.6628], ["O", 0.3349, 0.9822, 0.4534], ["Zn", 0.6919, 0.0251, 0.49], ["Zn", 0.9137, 0.8096, 0.7461], ["Sr", 0.4962, 0.2994, 0.7263], ["O", 0.1463, 0.5485, 0.3435], ["O", 0.5971, 0.1901, 0.8728], ["Sr", 0.5585, 0.048, 0.2276], ["O", 0.49, 0.7399, 0.3372], ["Zn", 0.9632, 0.0625, 0.6689], ["Sr", 0.1979, 0.9917, 0.6665], ["O", 0.3353, 0.024, 0.2346], ["O", 0.571, 0.4662, 0.7973], ["O", 0.0249, 0.5123, 0.7968], ["O", 0.7798, 0.2343, 0.6366], ["Sr", 0.0227, 0.0247, 0.5566], ["O", 0.0757, 0.6958, 0.4425], ["Zn", 0.128, 0.8006, 0.5734], ["Sr", 0.605, 0.5743, 0.3286], ["Sr", 0.8388, 0.3644, 0.8599], ["O", 0.034, 0.8384, 0.8039], ["Sr", 0.6304, 0.8077, 0.429], ["O", 0.5989, 0.7391, 0.8706], ["O", 0.4751, 0.4623, 0.4075], ["O", 0.3136, 0.438, 0.2849], ["Zn", 0.3086, 0.7112, 0.3395], ["Zn", 0.1797, 0.8649, 0.4091], ["O", 0.4597, 0.4883, 0.7064], ["Sr", 0.8205, 0.5385, 0.2459], ["Sr", 0.6847, 0.5185, 0.5517], ["O", 0.4774, 0.2822, 0.5154], ["O", 0.4984, 0.3992, 0.9119], ["H", 0.0444, 0.7954, 0.185], ["H", 0.5934, 0.5217, 0.234], ["H", 0.2804, 0.0038, 0.2055], ["H", 0.1844, 0.6909, 0.2133], ["H", 0.3063, 0.6631, 0.8727], ["H", 0.0812, 0.0604, 0.8856], ["H", 0.2483, 0.7876, 0.9104], ["H", 0.5158, 0.6743, 0.8864]]}, "definitions": "The barrier for holes is the channel's valence edge less the insulator's, and that for electrons is the insulator's conduction edge less the channel's. By our own rule, the glass's valence edge passes over one filled level for every 20 anions, which in oxides usually puts it 0.2 to 0.7 eV under the highest, and with nitrogen can put it further. Its conduction edge passes over up to as many empty levels that are spread over fewer than ten atoms.", "notes_on_the_results": {"why_null": "Most of this design's stacks have no gap, so charge can cross their interfaces and pin the line-up. The mean barriers are left null, as are those of each stack with no gap."}, "run_times": ["r²SCAN and HSE06 on the channel in our DFT code, 2 runs (3 to 12 atoms): 10 to 58 s each on 16 vCPUs (AMD EPYC).", "melt, quench and vibrations of the glass with PET-MAD, 6 runs (114 atoms): 1,550 to 1,658 s each on 4 vCPUs (AMD EPYC).", "r²SCAN relaxation of the glass in our DFT code, 6 runs (114 atoms): 339 to 932 s each on 16 vCPUs (AMD EPYC).", "levels of the glass in our DFT code, once with HSE06 and twice with dielectric-dependent PBE0, 6 runs (114 atoms): 404 to 827 s each on 16 vCPUs (AMD EPYC, Intel Xeon).", "melt and quench of the film with PET-MAD, 16 runs (146 atoms): 1,194 to 2,770 s each on 4 vCPUs (AMD EPYC, Intel Xeon).", "relaxation of the sheet on the film with PET-MAD and D3, 16 runs (182 atoms): 185 to 622 s each on 4 vCPUs (AMD EPYC, Intel Xeon).", "r²SCAN+rVV10 relaxation of the stack in our DFT code, 16 runs (182 atoms): 108 to 421 s each on 16 vCPUs (AMD EPYC, Intel Xeon)."]}